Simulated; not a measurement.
{"formula": "Pd3CuAu12", "space_group": "P4/mmm", "property": "Mössbauer parameters", "of": {"nucleus": "197Au"}, "method": {"name": "r²SCAN", "program": "dft", "known_error": "Those of linear gold(I) were 11 to 38% too small, and those of square-planar gold(III) up to 1.9 mm/s off, most of all where the measured one is near zero."}, "notes": ["Spin–orbit coupling is left out, which can move the gradients at and beside Au. In our tests it moved some heavy elements' by next to nothing, and Bi's in Bi₂Se₃ by over half."], "caution": "Some of these results are doubtful; see the notes after them.", "values": {"sites": {"Au1": {"isomer_shift_mm_per_s": null, "quadrupole_splitting_mm_per_s": 0.35, "Vzz_1e21_V_per_m2": 3.26, "asymmetry": 0, "Vzz_axis": "along c"}, "Au2": {"isomer_shift_mm_per_s": null, "quadrupole_splitting_mm_per_s": -0.48, "Vzz_1e21_V_per_m2": -4.5, "asymmetry": 0, "Vzz_axis": "along c"}, "Au3": {"isomer_shift_mm_per_s": null, "quadrupole_splitting_mm_per_s": 0.38, "Vzz_1e21_V_per_m2": 3.57, "asymmetry": 0, "Vzz_axis": "along c"}, "Au4": {"isomer_shift_mm_per_s": null, "quadrupole_splitting_mm_per_s": 0.33, "Vzz_1e21_V_per_m2": 3.06, "asymmetry": 0.17, "Vzz_axis": "at right angles to c"}, "Au5": {"isomer_shift_mm_per_s": null, "quadrupole_splitting_mm_per_s": -0.11, "Vzz_1e21_V_per_m2": -1.06, "asymmetry": 0.08, "Vzz_axis": "at right angles to c"}}}, "structure": {"cell": {"a": 4.061, "c": 16.161}, "sites": [["Pd", "1a", 0, 0, 0], ["Pd", "2g", 0, 0, 0.2524], ["Cu", "1b", 0, 0, 0.5], ["Au", "1c", 0.5, 0.5, 0], ["Au", "1d", 0.5, 0.5, 0.5], ["Au", "2h", 0.5, 0.5, 0.2525], ["Au", "4i", 0, 0.5, 0.1262], ["Au", "4i", 0, 0.5, 0.3788]], "relaxed_in": "r²SCAN", "starting_structure": "a calculated one from the Alexandria database"}, "ground_state": {"method": "r²SCAN", "program": "dft", "energy_above_hull_meV_per_atom": 9, "magnetic_order": "none"}, "notes_on_the_results": {"notes": ["The parameters are for atoms at rest. Velocities are for the γ ray of 77.3 keV. The splitting has the sign of eQVzz, for the ground level's tabulated quadrupole moment Q of +547 mb (Stone, IAEA, INDC(NDS)-0833, 2021). A site's number counts its element's sites in the structure's order.", "At Au1 the isomer shift comes out as −0.31 mm/s.", "At Au2 the isomer shift comes out as +0.16 mm/s.", "At Au3 the isomer shift comes out as −0.32 mm/s.", "At Au4 the isomer shift comes out as −0.34 mm/s.", "At Au4, a coarser mesh of k-points changes the quadrupole splitting by 0.04 mm/s.", "At Au5 the isomer shift comes out as −0.08 mm/s.", "At Au5, a coarser mesh of k-points changes the quadrupole splitting by 0.01 mm/s.", "By Löwdin's projections in the DFT code, Au1's d orbitals hold 9.76 electrons, and dxy + dx²−y² − (dxz + dyz)/2 − dz² is +0.01, with z along the axis of Vzz; Au2's d orbitals hold 9.76 electrons, and dxy + dx²−y² − (dxz + dyz)/2 − dz² is +0.01, with z along the axis of Vzz; Au3's d orbitals hold 9.76 electrons, and dxy + dx²−y² − (dxz + dyz)/2 − dz² is +0.01, with z along the axis of Vzz. These counts move charge from anions to cations, so they compare only between sites with like neighbours, and to about 0.03 electron. A positive imbalance makes Vzz more positive, but uneven p orbitals, which aren't counted, often outweigh it.", "The isomer shift is against a source in Pt, from the density at the nucleus by a straight line that is fitted to the measured shifts of 12 sites. It misses those by nearly a fifth of their range, so the shift isn't given as a value."]}, "run_times": {"this_property": ["r²SCAN single point with electric field gradients (16 atoms, 726 k-points): 3.1 min on 4 vCPUs (Intel Xeon).", "r²SCAN single point with electric field gradients on a coarser k-mesh as a check (16 atoms, 324 k-points): 1.8 min on 4 vCPUs (Intel Xeon).", "r²SCAN single point (16 atoms, 768 k-points): 30 s on 16 vCPUs (AMD EPYC).", "Together these used 28 vCPU-minutes."]}}